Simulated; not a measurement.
{"formula": "Pd7GeAs2", "space_group": "I4/mmm", "property": "relaxed structure and formation energy", "method": {"name": "r²SCAN", "program": "dft", "known_error": "On compounds other than oxides and halides in our tests, it missed measured formation enthalpies by 0.06 eV per atom and volumes by 1.6% on average. Its competing phases and elements may have used any of our builds. Put on one zero, their energies agreed within 0.13 meV per atom in nine of ten, but about one magnetic run in fifty ended in another state."}, "notes": ["A learned potential took the relaxation's first steps, and DFT finished it. No distortion of lower symmetry was looked for, except any that an order of spins or orbitals brings, so the crystal may be unstable against one.", "The hull is built from a list of measured and predicted phases of these elements, in the same method. Most of those were relaxed by a learned potential and then loosely by DFT, which in a few left the potential's cell as it was.", "In our tests the cohesive energies of 22 transition metals missed by 0.4 eV per atom on average, and a compound carries its elements' errors in proportion.", "The states at the Fermi level are averaged over about 0.1 eV.", "A label such as Pd1 counts that element's sites, in the structure's order.", "Our list of phases has no other structure of this formula, so none was compared."], "structure": {"cell": {"a": 3.949, "c": 20.459}, "sites": [["Pd", "2a", 0, 0, 0], ["Pd", "4d", 0, 0.5, 0.25], ["Pd", "8g", 0, 0.5, 0.0954], ["Ge", "2b", 0, 0, 0.5], ["As", "4e", 0, 0, 0.1704]], "relaxed_in": "r²SCAN", "before_relaxation": {"source": "a calculated one from the Alexandria database", "space_group": "I4/mmm", "cell": {"a": 3.977, "c": 20.755}, "sites": [["Pd", "2a", 0, 0, 0], ["Pd", "4d", 0, 0.5, 0.25], ["Pd", "8g", 0, 0.5, 0.0962], ["Ge", "2b", 0, 0, 0.5], ["As", "4e", 0, 0, 0.1708]]}}, "values": {"formation_energy_eV_per_atom": -0.359, "energy_above_hull_meV_per_atom": 63, "cohesive_energy_eV_per_atom": 4.19, "band_gap_eV": 0.0, "states_at_fermi_level_per_eV_per_atom": 0.33, "unenhanced_sommerfeld_coefficient_mJ_per_K2_per_mol_of_atoms": 0.78, "density_g_per_cm3": 10.07, "volume_Å3_per_atom": 15.96, "magnetic_order": "none", "dimensions_of_bonding": 3, "is_polar": false, "nearest_neighbours_Å": {"Pd–As": 2.5, "Pd–Ge": 2.78, "Pd–Pd": 2.78}, "neighbours": {"Pd1": "8 Pd at 2.78 Å and 4 Ge at 2.79 Å [cuboctahedron]", "Pd2": "4 As at 2.56 Å and 6 Pd (4 at 2.79 and 2 at 3.16 Å) [PdAs₄ tetrahedron, angles 101 to 114°]", "Pd3": "2 As at 2.50 Å (104° apart), 7 Pd (2 at 2.78, 4 at 2.79 and 1 at 3.16 Å) and 2 Ge at 2.78 Å", "Ge": "12 Pd (8 at 2.78 and 4 at 2.79 Å) [cuboctahedron]", "As": "8 Pd (4 at 2.50 and 4 at 2.56 Å) [AsPd₈ cube]"}, "shortest_distances_of_other_pairs_Å": {"Ge–Ge": 3.95}, "lowest_mixture_of_other_formulas": [{"formula": "Pd4GeAs", "space_group": "Pnma", "share_of_atoms": 0.6, "formation_energy_eV_per_atom": -0.458, "structure_is_by_analogy": true}, {"formula": "Pd3As", "space_group": "I-4", "share_of_atoms": 0.4, "formation_energy_eV_per_atom": -0.368, "structure_is_from": "the Materials Project"}], "energy_above_that_mixture_meV_per_atom": 63}, "notes_on_the_results": {"notes": ["Through its 4 As, Pd2 shares edges with 6 Pd, and corners with 16 Pd (Pd–As–Pd 101 to 178°). Through its 2 As, Pd3 shares an edge with 1 Pd, and corners with 12 Pd (Pd–As–Pd 68 to 178°). That count leaves out Ge.", "The formation energy is relative to fcc Pd (ferromagnetic in r²SCAN, unlike the real metal; the moments lower that metal by about 10 meV per Pd atom), diamond Ge and black As (not its usual form).", "No lower state came from starting with parallel spins."]}, "run_times": {"relaxation_and_ground_state": ["The learned potential PET-MAD, first guess at the structure, which DFT may not use (10 atoms): 16 s on 4 vCPUs (AMD EPYC).", "r²SCAN single point, 5 runs (10 atoms): from 16 s (243 k-points, light settings) to 38 s (675 k-points) on 4 vCPUs (Intel Xeon), summing to 2.0 min.", "r²SCAN relaxation, 2 runs (10 atoms, 5 steps): 6 s (256 k-points) and 15 s (675 k-points) on 16 vCPUs (AMD EPYC).", "r²SCAN single point with band energies (10 atoms, 288 k-points, bands at 157 k-points): 7 s on 16 vCPUs (AMD EPYC).", "Together these used 17 vCPU-minutes."]}}